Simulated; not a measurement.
{"material": "amorphous Al₀.₈Zr₀.₂O₁.₆ on Si", "family": "amorphous insulators on silicon, germanium and other cubic channels", "design": {"channel": "Si", "host": "Al", "guest": "Zr", "share": 0.2, "nitrogen": 0}, "what": "one periodic stack of amorphous Al₀.₈Zr₀.₂O₁.₆ and Si(001), with two interfaces", "formula": "Al40Zr10O96Si88", "method": "A stack is periodic, with two abrupt interfaces on Si(001), and has no native oxide, interlayer, hydrogen or fixed charge. The insulator has just enough extra anions to take the electrons of the faces' cut bonds. The insulator was melted and quenched between the faces by the learned potential PET-MAD, with every mass set to 25 u, under restraints that keep the channel whole, its back bonds free of anions, the anions apart and the film unpolarised. Then r²SCAN relaxed it for up to about eight steps at one k-point, with the channel's inner planes held, and lined up the two sides by the potentials at their atoms. The insulator's edges are medians over 6 cells of the glass alone, which PET-MAD quenched and r²SCAN relaxed. They are from PBE0 with 1/ε∞ of exact exchange, in one snapshot of PET-MAD's zero-point and 300 K vibrations. The channel's edges are HSE06's at r²SCAN's lattice, with the valence edge raised as spin–orbit coupling raises r²SCAN's. The code is our DFT code, but for the channel's lattice and spin–orbit shift and the glass's ε∞, which are VASP's.", "check_against_measurements": {"summary": "This method failed its check, against internal photoemission from one group on 12 channels and photoemission from seven groups on silicon. Between channels, a change in the insulator's conduction edge over the channel's valence edge was 0.68 eV off (root mean square), where 0.5 was allowed and predicting no change gives 0.70. A change of insulator was 0.69 eV off for electrons, against 0.64, and 0.87 for holes, against 0.92. Without silica, both were about twice as far off as predicting no change. Against internal photoemission, the conduction edges of insulators other than silica lay 0.5 eV too low on silicon, on average, and 0.5 eV too high on germanium. Barriers for holes were 0.7 eV too high on average, and Al₂O₃'s and HfO₂'s on silicon 0.9 to 2.3 eV too high. Nine of the alloy channels weren't compared, SiGe among them. The channel's gap, which the barrier for electrons subtracts, is unchecked, as are the density, the permittivity and the bonds.", "properties": {}}, "caveats": ["The potential feels no long-range field, and it sets where the ions near the interface end up, and so the interface's dipole. Melting eight pairs again in r²SCAN moved their mean barriers by up to 0.7 eV, and the standard errors leave that out.", "A stack has a gap if r²SCAN gives it over 0.3 eV at its one k-point. The others are averaged in, and the mean is unsound if they are the majority.", "By our own rule, a cell is partly crystallised if its cations' strongest Bragg peak is over half a perfect crystal's. Glassy ones have 0.15 to 0.4 of it, and some lie between.", "The hybrid's gaps of these glasses can miss those of real films by about 2 eV either way. Silica's is 9.9 eV against a measured 8.9 (Afanas'ev and Stesmans, 2000)."], "why_null": "On silicon, melts by this potential put the conduction edges of Al₂O₃, AlN and ZrO₂ 0.9 to 1.7 eV below those from internal photoemission, so such melts' barriers are left null where the cations are mostly Al or mostly Zr.", "against_photoemission": "This very pair wasn't compared. In the check's Al₂O₃ on Si, the insulator's conduction edge over the channel's valence edge is 1.37 eV below the median of 4 series of measurements (whose values span 0.6 eV), and the barrier for holes is 1.87 eV above the median of 6 series of measurements (whose values span 1.0 eV). This design may miss by another amount.", "this_stack": {"electron_barrier_ev": null, "hole_barrier_ev": null, "r2scan_gap_at_one_k_point_ev": 1.079}, "mean_of_all_stacks": {"electron_barrier_ev": null, "hole_barrier_ev": null, "percent_with_a_gap": 100.0}, "partly_crystallised": false, "strongest_bragg_peak_of_the_cations": 0.194, "mean_atom_of_the_channel_faces": {"bonds_to_insulator_anions": 2.0, "bonds_to_insulator_cations": 0.062, "bonds_along_the_face": 0.0, "share_with_under_four_bonds": 0.0}, "largest_force_left_ev_angstrom": 0.099, "quench_ps": 14.1, "structure_from_learned_potential": {"lattice_angstrom": [[10.88, 0.0, 0.0], [0.0, 10.88, 0.0], [0.0, 0.0, 31.105]], "sites_fractional": [["Si", 0.0344, 0.0221, 0.4377], ["Si", 0.2295, 0.2398, 0.4367], ["Si", 0.9854, 0.4746, 0.4343], ["Si", 0.2735, 0.7706, 0.4347], ["Si", 0.4843, 0.9757, 0.4403], ["Si", 0.7812, 0.2652, 0.439], ["Si", 0.5309, 0.525, 0.4453], ["Si", 0.7369, 0.7336, 0.4385], ["Si", 0.1254, 0.3725, 0.3896], ["Si", 0.3823, 0.1293, 0.3978], ["Si", 0.1309, 0.8774, 0.3925], ["Si", 0.3838, 0.6209, 0.3965], ["Si", 0.6294, 0.376, 0.3991], ["Si", 0.8822, 0.1225, 0.3946], ["Si", 0.6282, 0.8751, 0.395], ["Si", 0.8783, 0.626, 0.3949], ["Si", 0.999, 0.2475, 0.3482], ["Si", 0.2563, 0.0063, 0.3505], ["Si", 0.0015, 0.752, 0.3506], ["Si", 0.2547, 0.5029, 0.3506], ["Si", 0.5038, 0.2541, 0.3527], ["Si", 0.752, 0.0007, 0.3512], ["Si", 0.5019, 0.7497, 0.3507], ["Si", 0.7504, 0.4999, 0.3514], ["Si", 0.125, 0.125, 0.306], ["Si", 0.375, 0.375, 0.306], ["Si", 0.125, 0.625, 0.306], ["Si", 0.375, 0.875, 0.306], ["Si", 0.625, 0.125, 0.306], ["Si", 0.875, 0.375, 0.306], ["Si", 0.625, 0.625, 0.306], ["Si", 0.875, 0.875, 0.306], ["Si", 0.0, 0.0, 0.2623], ["Si", 0.25, 0.25, 0.2623], ["Si", 0.0, 0.5, 0.2623], ["Si", 0.25, 0.75, 0.2623], ["Si", 0.5, 0.0, 0.2623], ["Si", 0.75, 0.25, 0.2623], ["Si", 0.5, 0.5, 0.2623], ["Si", 0.75, 0.75, 0.2623], ["Si", 0.125, 0.375, 0.2186], ["Si", 0.375, 0.125, 0.2186], ["Si", 0.125, 0.875, 0.2186], ["Si", 0.375, 0.625, 0.2186], ["Si", 0.625, 0.375, 0.2186], ["Si", 0.875, 0.125, 0.2186], ["Si", 0.625, 0.875, 0.2186], ["Si", 0.875, 0.625, 0.2186], ["Si", 0.0, 0.25, 0.1749], ["Si", 0.25, 0.0, 0.1749], ["Si", 0.0, 0.75, 0.1749], ["Si", 0.25, 0.5, 0.1749], ["Si", 0.5, 0.25, 0.1749], ["Si", 0.75, 0.0, 0.1749], ["Si", 0.5, 0.75, 0.1749], ["Si", 0.75, 0.5, 0.1749], ["Si", 0.125, 0.125, 0.1312], ["Si", 0.375, 0.375, 0.1312], ["Si", 0.125, 0.625, 0.1312], ["Si", 0.375, 0.875, 0.1312], ["Si", 0.625, 0.125, 0.1312], ["Si", 0.875, 0.375, 0.1312], ["Si", 0.625, 0.625, 0.1312], ["Si", 0.875, 0.875, 0.1312], ["Si", 0.9961, 0.0079, 0.0865], ["Si", 0.2456, 0.2552, 0.0871], ["Si", 0.9969, 0.5056, 0.0873], ["Si", 0.2441, 0.759, 0.0889], ["Si", 0.5014, 0.0002, 0.0884], ["Si", 0.7444, 0.2538, 0.0851], ["Si", 0.4996, 0.5011, 0.0863], ["Si", 0.747, 0.7538, 0.0855], ["Si", 0.1271, 0.3874, 0.0435], ["Si", 0.3766, 0.1282, 0.0474], ["Si", 0.1248, 0.8874, 0.0432], ["Si", 0.3748, 0.6382, 0.0479], ["Si", 0.6194, 0.3793, 0.0386], ["Si", 0.8761, 0.1354, 0.0408], ["Si", 0.6236, 0.8838, 0.0415], ["Si", 0.8768, 0.6337, 0.0417], ["Si", 0.9877, 0.2838, 0.999], ["Si", 0.2806, 0.9893, 0.0021], ["Si", 0.0129, 0.7553, 0.9981], ["Si", 0.2267, 0.5476, 0.0046], ["Si", 0.4931, 0.2356, 0.9981], ["Si", 0.764, 0.995, 0.9975], ["Si", 0.4778, 0.7731, 0.0011], ["Si", 0.7759, 0.4864, 0.9986], ["O", 0.2644, 0.5943, 0.8494], ["O", 0.9346, 0.2481, 0.8726], ["O", 0.5831, 0.1469, 0.9711], ["Al", 0.7968, 0.2816, 0.8518], ["Al", 0.1977, 0.5198, 0.6629], ["O", 0.9533, 0.6121, 0.6661], ["O", 0.3608, 0.0533, 0.5603], ["O", 0.5794, 0.3435, 0.6525], ["O", 0.6007, 0.8937, 0.5761], ["Al", 0.2804, 0.7553, 0.6241], ["O", 0.2738, 0.5404, 0.5403], ["O", 0.8808, 0.3751, 0.4499], ["O", 0.0237, 0.4758, 0.57], ["O", 0.292, 0.3394, 0.892], ["O", 0.2538, 0.4589, 0.763], ["O", 0.132, 0.3887, 0.6875], ["O", 0.5924, 0.6017, 0.7967], ["Al", 0.8903, 0.9131, 0.9311], ["Al", 0.0339, 0.7329, 0.6957], ["O", 0.1071, 0.043, 0.6011], ["Al", 0.0293, 0.172, 0.9064], ["Al", 0.1665, 0.1453, 0.8219], ["O", 0.4636, 0.3243, 0.569], ["O", 0.235, 0.8305, 0.8995], ["O", 0.0019, 0.8306, 0.6472], ["O", 0.0711, 0.0572, 0.7869], ["Al", 0.8119, 0.1844, 0.535], ["O", 0.3664, 0.8503, 0.8306], ["Zr", 0.9747, 0.641, 0.5986], ["Al", 0.3032, 0.1785, 0.9153], ["Al", 0.1681, 0.3218, 0.7457], ["Al", 0.6847, 0.8411, 0.8649], ["O", 0.2989, 0.2192, 0.7309], ["Zr", 0.4025, 0.2811, 0.6788], ["O", 0.238, 0.0437, 0.9536], ["Al", 0.6208, 0.1038, 0.9183], ["Zr", 0.4676, 0.0028, 0.8411], ["O", 0.1734, 0.1413, 0.8788], ["O", 0.6603, 0.2384, 0.8834], ["O", 0.3748, 0.8755, 0.4469], ["O", 0.8899, 0.7864, 0.7184], ["O", 0.7267, 0.4397, 0.8479], ["O", 0.0508, 0.7422, 0.5462], ["Al", 0.7743, 0.8297, 0.7567], ["Zr", 0.9057, 0.8625, 0.5255], ["Al", 0.3477, 0.2136, 0.5768], ["O", 0.5046, 0.5635, 0.5859], ["Al", 0.799, 0.5551, 0.663], ["O", 0.0956, 0.815, 0.8236], ["O", 0.6346, 0.6328, 0.4543], ["O", 0.6008, 0.124, 0.5648], ["O", 0.7629, 0.0304, 0.9439], ["Al", 0.6986, 0.7858, 0.6042], ["O", 0.1175, 0.6435, 0.9947], ["O", 0.2789, 0.8095, 0.5688], ["Al", 0.8971, 0.3735, 0.5868], ["Al", 0.6588, 0.0868, 0.691], ["O", 0.3874, 0.2764, 0.9608], ["O", 0.5072, 0.1307, 0.7064], ["O", 0.7547, 0.2969, 0.574], ["Al", 0.7036, 0.0217, 0.5961], ["Zr", 0.9107, 0.0959, 0.7527], ["O", 0.2959, 0.5222, 0.9601], ["O", 0.665, 0.5249, 0.7001], ["O", 0.3524, 0.4625, 0.6639], ["O", 0.5308, 0.0011, 0.4886], ["O", 0.8461, 0.8584, 0.8776], ["O", 0.585, 0.3619, 0.747], ["O", 0.6614, 0.6813, 0.8788], ["Al", 0.9306, 0.829, 0.8278], ["Al", 0.4059, 0.1, 0.753], ["O", 0.128, 0.8743, 0.7162], ["O", 0.5202, 0.4704, 0.9115], ["O", 0.4668, 0.3803, 0.8295], ["O", 0.0566, 0.2394, 0.9558], ["O", 0.2479, 0.9087, 0.6413], ["Al", 0.7172, 0.6011, 0.8317], ["O", 0.2528, 0.3145, 0.4815], ["O", 0.5316, 0.1252, 0.7912], ["O", 0.6324, 0.7789, 0.7376], ["Al", 0.9841, 0.321, 0.6816], ["O", 0.1731, 0.63, 0.6206], ["O", 0.0572, 0.5071, 0.4788], ["O", 0.8773, 0.3804, 0.9865], ["O", 0.8305, 0.7503, 0.5744], ["O", 0.3924, 0.9348, 0.7483], ["O", 0.9965, 0.968, 0.4849], ["O", 0.8009, 0.793, 0.4815], ["Al", 0.0649, 0.1931, 0.5864], ["O", 0.8422, 0.3978, 0.6841], ["O", 0.1991, 0.2684, 0.5677], ["Zr", 0.2913, 0.4251, 0.8314], ["Al", 0.6454, 0.2249, 0.7713], ["Al", 0.8659, 0.9064, 0.6775], ["Al", 0.2836, 0.6024, 0.7416], ["Al", 0.2076, 0.7005, 0.5331], ["O", 0.7591, 0.911, 0.6352], ["O", 0.9713, 0.0367, 0.6881], ["O", 0.1696, 0.6333, 0.7034], ["O", 0.6025, 0.8693, 0.816], ["O", 0.6052, 0.9649, 0.8879], ["O", 0.8316, 0.5096, 0.6087], ["O", 0.4865, 0.4819, 0.4922], ["O", 0.4438, 0.6059, 0.7312], ["Zr", 0.1464, 0.4116, 0.5227], ["Al", 0.3744, 0.418, 0.9318], ["O", 0.2821, 0.7305, 0.7736], ["O", 0.7841, 0.212, 0.8002], ["O", 0.4379, 0.1157, 0.8924], ["O", 0.026, 0.8097, 0.9472], ["O", 0.7344, 0.2062, 0.721], ["Zr", 0.5144, 0.579, 0.6476], ["Al", 0.5141, 0.0032, 0.5428], ["O", 0.7314, 0.547, 0.9542], ["O", 0.1647, 0.2959, 0.8046], ["O", 0.3766, 0.8797, 0.9891], ["O", 0.5275, 0.7105, 0.9576], ["O", 0.9816, 0.2746, 0.6268], ["O", 0.3454, 0.1883, 0.6324], ["Al", 0.1006, 0.9566, 0.6612], ["Al", 0.4384, 0.4789, 0.5449], ["Al", 0.2473, 0.965, 0.5871], ["O", 0.3028, 0.0725, 0.8034], ["O", 0.8258, 0.0271, 0.5557], ["Al", 0.1409, 0.9211, 0.9274], ["O", 0.0128, 0.2508, 0.7332], ["O", 0.7517, 0.2003, 0.4845], ["O", 0.6762, 0.1328, 0.6376], ["O", 0.4113, 0.7203, 0.6509], ["Al", 0.6079, 0.6071, 0.9273], ["O", 0.1333, 0.1297, 0.4501], ["Al", 0.5799, 0.3787, 0.8684], ["Al", 0.6111, 0.2602, 0.5989], ["Zr", 0.2089, 0.9043, 0.7728], ["O", 0.9642, 0.2494, 0.5453], ["Al", 0.2396, 0.7539, 0.8519], ["O", 0.856, 0.8764, 0.9872], ["Al", 0.6902, 0.3554, 0.6978], ["Zr", 0.4852, 0.7763, 0.7724], ["O", 0.6834, 0.6698, 0.6418], ["O", 0.8667, 0.9346, 0.7895], ["Al", 0.5744, 0.526, 0.7484], ["O", 0.0087, 0.0139, 0.9156], ["O", 0.7583, 0.98, 0.718], ["O", 0.2196, 0.7263, 0.4799], ["O", 0.8217, 0.7116, 0.8086]]}, "structure_after_r2scan": {"lattice_angstrom": [[10.88, 0.0, 0.0], [0.0, 10.88, 0.0], [0.0, 0.0, 31.105]], "sites_fractional": [["Si", 0.03, 0.0152, 0.4369], ["Si", 0.2255, 0.2311, 0.436], ["Si", 0.9825, 0.4681, 0.4335], ["Si", 0.2705, 0.7649, 0.4336], ["Si", 0.4801, 0.9688, 0.4392], ["Si", 0.7785, 0.26, 0.4379], ["Si", 0.5273, 0.5189, 0.4433], ["Si", 0.7322, 0.7265, 0.4368], ["Si", 0.1244, 0.3681, 0.3897], ["Si", 0.3805, 0.1247, 0.3979], ["Si", 0.1283, 0.8726, 0.3922], ["Si", 0.3814, 0.6166, 0.396], ["Si", 0.6271, 0.3709, 0.3986], ["Si", 0.8797, 0.1178, 0.3943], ["Si", 0.6256, 0.8712, 0.3947], ["Si", 0.8776, 0.6221, 0.3949], ["Si", 0.9969, 0.2446, 0.3481], ["Si", 0.2535, 0.0033, 0.3503], ["Si", 0.9989, 0.7492, 0.3501], ["Si", 0.2522, 0.4999, 0.3502], ["Si", 0.501, 0.2509, 0.3521], ["Si", 0.7495, 0.9978, 0.3507], ["Si", 0.4994, 0.7468, 0.3502], ["Si", 0.7485, 0.4971, 0.3512], ["Si", 0.125, 0.125, 0.306], ["Si", 0.375, 0.375, 0.306], ["Si", 0.125, 0.625, 0.306], ["Si", 0.375, 0.875, 0.306], ["Si", 0.625, 0.125, 0.306], ["Si", 0.875, 0.375, 0.306], ["Si", 0.625, 0.625, 0.306], ["Si", 0.875, 0.875, 0.306], ["Si", 0.0, 0.0, 0.2623], ["Si", 0.25, 0.25, 0.2623], ["Si", 0.0, 0.5, 0.2623], ["Si", 0.25, 0.75, 0.2623], ["Si", 0.5, 0.0, 0.2623], ["Si", 0.75, 0.25, 0.2623], ["Si", 0.5, 0.5, 0.2623], ["Si", 0.75, 0.75, 0.2623], ["Si", 0.125, 0.375, 0.2186], ["Si", 0.375, 0.125, 0.2186], ["Si", 0.125, 0.875, 0.2186], ["Si", 0.375, 0.625, 0.2186], ["Si", 0.625, 0.375, 0.2186], ["Si", 0.875, 0.125, 0.2186], ["Si", 0.625, 0.875, 0.2186], ["Si", 0.875, 0.625, 0.2186], ["Si", 0.0, 0.25, 0.1749], ["Si", 0.25, 0.0, 0.1749], ["Si", 0.0, 0.75, 0.1749], ["Si", 0.25, 0.5, 0.1749], ["Si", 0.5, 0.25, 0.1749], ["Si", 0.75, 0.0, 0.1749], ["Si", 0.5, 0.75, 0.1749], ["Si", 0.75, 0.5, 0.1749], ["Si", 0.125, 0.125, 0.1312], ["Si", 0.375, 0.375, 0.1312], ["Si", 0.125, 0.625, 0.1312], ["Si", 0.375, 0.875, 0.1312], ["Si", 0.625, 0.125, 0.1312], ["Si", 0.875, 0.375, 0.1312], ["Si", 0.625, 0.625, 0.1312], ["Si", 0.875, 0.875, 0.1312], ["Si", 0.9965, 0.0057, 0.086], ["Si", 0.2454, 0.2539, 0.0874], ["Si", 0.9976, 0.5037, 0.087], ["Si", 0.246, 0.7566, 0.0888], ["Si", 0.5008, 0.9988, 0.0886], ["Si", 0.7443, 0.2516, 0.0849], ["Si", 0.5001, 0.4996, 0.0862], ["Si", 0.7475, 0.753, 0.0852], ["Si", 0.1261, 0.3818, 0.0428], ["Si", 0.3717, 0.1227, 0.0476], ["Si", 0.123, 0.8808, 0.0429], ["Si", 0.3744, 0.6346, 0.0473], ["Si", 0.6161, 0.3745, 0.0377], ["Si", 0.8743, 0.1312, 0.0401], ["Si", 0.6199, 0.8809, 0.0413], ["Si", 0.8738, 0.6287, 0.0411], ["Si", 0.9852, 0.279, 0.9986], ["Si", 0.2786, 0.9812, 0.0022], ["Si", 0.0173, 0.7413, 0.9987], ["Si", 0.2284, 0.5396, 0.0047], ["Si", 0.4881, 0.2275, 0.9981], ["Si", 0.7598, 0.9905, 0.9975], ["Si", 0.4763, 0.7689, 0.0003], ["Si", 0.7736, 0.4796, 0.9981], ["O", 0.2563, 0.5813, 0.8484], ["O", 0.9265, 0.2309, 0.8705], ["O", 0.5768, 0.1394, 0.9701], ["Al", 0.7881, 0.2671, 0.8507], ["Al", 0.189, 0.5039, 0.6625], ["O", 0.9436, 0.5978, 0.6648], ["O", 0.3516, 0.0377, 0.5594], ["O", 0.5707, 0.3291, 0.6514], ["O", 0.5924, 0.8784, 0.5752], ["Al", 0.2711, 0.7384, 0.623], ["O", 0.2686, 0.5292, 0.5392], ["O", 0.8771, 0.3701, 0.4493], ["O", 0.0149, 0.4607, 0.5688], ["O", 0.2838, 0.3289, 0.8918], ["O", 0.2427, 0.4443, 0.7625], ["O", 0.123, 0.3729, 0.6869], ["O", 0.5853, 0.5886, 0.7957], ["Al", 0.8826, 0.9016, 0.9317], ["Al", 0.0246, 0.7172, 0.6946], ["O", 0.1007, 0.0297, 0.6005], ["Al", 0.0205, 0.1607, 0.9065], ["Al", 0.1558, 0.1308, 0.8224], ["O", 0.4549, 0.3107, 0.5671], ["O", 0.2234, 0.8234, 0.8984], ["O", 0.9938, 0.8169, 0.6468], ["O", 0.06, 0.0439, 0.7868], ["Al", 0.8043, 0.1707, 0.5338], ["O", 0.3542, 0.8362, 0.8296], ["Zr", 0.9663, 0.6247, 0.597], ["Al", 0.2929, 0.1674, 0.9162], ["Al", 0.1596, 0.3061, 0.7457], ["Al", 0.673, 0.8287, 0.8665], ["O", 0.2898, 0.2037, 0.7301], ["Zr", 0.3945, 0.2655, 0.6783], ["O", 0.2312, 0.0353, 0.9536], ["Al", 0.6184, 0.0934, 0.9186], ["Zr", 0.4557, 0.9902, 0.8423], ["O", 0.1646, 0.1303, 0.8788], ["O", 0.6518, 0.2249, 0.8819], ["O", 0.3696, 0.8704, 0.4474], ["O", 0.8808, 0.7707, 0.7175], ["O", 0.7191, 0.4253, 0.846], ["O", 0.0445, 0.726, 0.5451], ["Al", 0.7687, 0.8104, 0.7571], ["Zr", 0.9004, 0.8511, 0.5243], ["Al", 0.34, 0.1988, 0.5753], ["O", 0.4989, 0.5463, 0.5846], ["Al", 0.7899, 0.54, 0.6618], ["O", 0.0848, 0.7992, 0.8229], ["O", 0.63, 0.6267, 0.4535], ["O", 0.5895, 0.1087, 0.5647], ["O", 0.7593, 0.0263, 0.9431], ["Al", 0.6918, 0.7707, 0.6027], ["O", 0.1177, 0.631, 0.991], ["O", 0.271, 0.7944, 0.5682], ["Al", 0.8885, 0.3581, 0.5857], ["Al", 0.6499, 0.0721, 0.6907], ["O", 0.3812, 0.2654, 0.9603], ["O", 0.4986, 0.1154, 0.7067], ["O", 0.7456, 0.2812, 0.5735], ["Al", 0.6944, 0.0072, 0.5955], ["Zr", 0.9004, 0.0815, 0.7525], ["O", 0.2989, 0.5141, 0.9602], ["O", 0.6548, 0.5107, 0.6993], ["O", 0.3439, 0.4463, 0.6634], ["O", 0.5271, 0.994, 0.4878], ["O", 0.8357, 0.8455, 0.8777], ["O", 0.5757, 0.3475, 0.746], ["O", 0.6529, 0.6675, 0.8781], ["Al", 0.9208, 0.8156, 0.8282], ["Al", 0.3953, 0.0845, 0.7529], ["O", 0.1199, 0.8589, 0.7158], ["O", 0.5143, 0.4588, 0.9104], ["O", 0.4589, 0.3672, 0.8283], ["O", 0.0514, 0.2326, 0.9547], ["O", 0.2384, 0.8916, 0.6405], ["Al", 0.7085, 0.5879, 0.8313], ["O", 0.2496, 0.3031, 0.4818], ["O", 0.5206, 0.1099, 0.7911], ["O", 0.6231, 0.7702, 0.7384], ["Al", 0.9749, 0.3063, 0.6813], ["O", 0.1638, 0.6137, 0.6204], ["O", 0.0533, 0.4972, 0.4791], ["O", 0.8768, 0.3763, 0.9846], ["O", 0.8243, 0.7351, 0.5732], ["O", 0.3811, 0.9204, 0.7474], ["O", 0.9898, 0.9579, 0.484], ["O", 0.7944, 0.7843, 0.4809], ["Al", 0.0568, 0.1795, 0.586], ["O", 0.833, 0.3841, 0.6841], ["O", 0.1911, 0.2545, 0.5676], ["Zr", 0.2832, 0.4114, 0.8314], ["Al", 0.6336, 0.2099, 0.7707], ["Al", 0.8577, 0.8928, 0.677], ["Al", 0.2735, 0.5879, 0.7415], ["Al", 0.2014, 0.6877, 0.531], ["O", 0.7519, 0.8957, 0.6341], ["O", 0.9644, 0.0225, 0.6879], ["O", 0.1591, 0.6169, 0.703], ["O", 0.589, 0.854, 0.8179], ["O", 0.5956, 0.9548, 0.8887], ["O", 0.8224, 0.4936, 0.6077], ["O", 0.4815, 0.4732, 0.4902], ["O", 0.4336, 0.5918, 0.7315], ["Zr", 0.1419, 0.3996, 0.5217], ["Al", 0.369, 0.4062, 0.9315], ["O", 0.2716, 0.7171, 0.7725], ["O", 0.7737, 0.1959, 0.7991], ["O", 0.425, 0.1048, 0.8911], ["O", 0.019, 0.8001, 0.9482], ["O", 0.7238, 0.1927, 0.7203], ["Zr", 0.5067, 0.5616, 0.6461], ["Al", 0.5057, 0.9878, 0.5417], ["O", 0.7267, 0.5367, 0.953], ["O", 0.1577, 0.2805, 0.8042], ["O", 0.3758, 0.8754, 0.9865], ["O", 0.5257, 0.706, 0.9564], ["O", 0.9731, 0.2611, 0.6265], ["O", 0.3426, 0.173, 0.6312], ["Al", 0.0928, 0.9408, 0.6617], ["Al", 0.4325, 0.4653, 0.5426], ["Al", 0.2391, 0.9496, 0.5866], ["O", 0.2911, 0.0568, 0.8027], ["O", 0.8161, 0.0146, 0.5549], ["Al", 0.1329, 0.9119, 0.9287], ["O", 0.0034, 0.2368, 0.7332], ["O", 0.7474, 0.1943, 0.4834], ["O", 0.6663, 0.1171, 0.6373], ["O", 0.4022, 0.7013, 0.6494], ["Al", 0.6011, 0.5957, 0.9275], ["O", 0.1276, 0.1233, 0.4504], ["Al", 0.572, 0.3661, 0.8676], ["Al", 0.602, 0.245, 0.598], ["Zr", 0.1988, 0.8895, 0.7729], ["O", 0.9553, 0.2343, 0.5453], ["Al", 0.2297, 0.7408, 0.8523], ["O", 0.8424, 0.8673, 0.9862], ["Al", 0.6809, 0.3413, 0.6972], ["Zr", 0.4748, 0.7639, 0.7725], ["O", 0.6748, 0.6547, 0.6404], ["O", 0.8572, 0.9195, 0.789], ["Al", 0.5638, 0.5114, 0.748], ["O", 0.0006, 0.0026, 0.9155], ["O", 0.7523, 0.9675, 0.7169], ["O", 0.2145, 0.7169, 0.4782], ["O", 0.8147, 0.6966, 0.8074]]}, "definitions": "The barrier for holes is the channel's valence edge less the insulator's, and that for electrons is the insulator's conduction edge less the channel's. By our own rule, the glass's valence edge passes over one filled level for every 20 anions, which in oxides usually puts it 0.2 to 0.7 eV under the highest, and with nitrogen can put it further. Its conduction edge passes over up to as many empty levels that are spread over fewer than ten atoms.", "run_times": ["r²SCAN and HSE06 on the channel's crystal in our DFT code (8 atoms): 26 s on 16 vCPUs (Intel Xeon).", "melt, quench and vibrations of the glass with PET-MAD, 6 runs (117 atoms): 1,742 to 2,036 s each on 4 vCPUs (AMD EPYC).", "r²SCAN relaxation of the glass in our DFT code, 6 runs (117 atoms): 76 to 155 s each on 16 vCPUs (AMD EPYC).", "levels of the glass in our DFT code, once with HSE06 and twice with dielectric-dependent PBE0, 6 runs (117 atoms): 183 to 351 s each on 16 vCPUs (AMD EPYC, Intel Xeon).", "melt and quench of the insulator on the channel with PET-MAD, 10 runs (234 atoms): 627 to 1,438 s each on 16 vCPUs (AMD EPYC, Intel Xeon).", "r²SCAN relaxation of the stack in our DFT code, 10 runs (234 atoms): 113 to 273 s each on 16 vCPUs (AMD EPYC, Intel Xeon)."]}